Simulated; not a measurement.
{"formula": "KCl", "space_group": "Fm-3m", "property": "the optical frequencies, with the atoms that move in each", "method": {"name": "lattice dynamics at Γ, starting from the crystal as relaxed in revPBE+D3", "program": "our DFT code", "run_in": "revPBE+D3", "as_run": ["Our DFT code calculated the vibrations at Γ by perturbation theory in revPBE+D3, for the relaxed crystal."], "in_general": "The harmonic frequencies at the zone centre of the primitive cell are calculated in the ground state's own method and magnetic order, for a metal or an insulator. They leave out the longitudinal shift, anharmonicity and the rest of the zone, so they can't show that a crystal is stable. Against 15 or more crystals' measurements, r²SCAN's and HSE06's highest frequency was typically 2 or 3% off, more if soft. Our DFT code gives the force constants, or VASP the forces on displaced atoms, from which our own scripts take them. The scripts impose the crystal's symmetry and the acoustic sum rule, and find the modes."}, "notes": ["Our DFT code calculated the vibrations at Γ by perturbation theory in revPBE+D3, for the relaxed crystal."], "structure": {"cell": {"a": 6.323}, "sites": [["K", "4a", 0, 0, 0], ["Cl", "4b", 0.5, 0.5, 0.5]], "relaxed_in": "revPBE+D3", "starting_structure": "a measured one from the Crystallography Open Database"}, "values": {"lowest_optical_vibration_at_Γ_in_cm⁻¹": 139, "highest_vibration_at_Γ_without_the_longitudinal_shift_in_cm⁻¹": 139}, "notes_on_the_results": {"notes": ["Optical vibrations at Γ in cm⁻¹: 139 (×3). Its kinetic energy is 52% Cl and 48% K. In a polar crystal these are the transverse frequencies.", "Each element's frequency in cm⁻¹, if one of its atoms moved in every primitive cell, all in step, with the other atoms held, as a root mean square over sites and directions: K 96 and Cl 101. The root mean square of all the frequencies at Γ, with the three acoustic ones as zero, is 98 cm⁻¹."]}, "run_times": {"this_calculation": ["Our DFT code, revPBE+D3 DFPT Γ-point phonons with their ground state (2 atoms, 5×5×5 k-mesh): 6 s on 4 vCPUs (Intel Xeon)."]}}